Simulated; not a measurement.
{"material": "R-3m Ti₅Al₂C₃(0001) on Fm-3m La(100)", "family": "joints between two conductors", "design": {"substrate": "La Fm-3m", "film": "Ti5Al2C3", "fit": 1}, "method": "One abrupt interface between two stoichiometric slabs in vacuum, at 0 K, with the film strained to the substrate. Indices are on the axes of each space group's standard setting. Each crystal was relaxed beforehand in r²SCAN+rVV10 in VASP. The learned potential PET-MAD ranked its faces and endings, and with D3 chose the arrangement, and but for magnetic metals and some other magnets set the film's thinning and inner displacements and each slab's far face, which DFT holds as they are. r²SCAN+rVV10 in our DFT code (PAW, 480 eV, dipole correction) relaxed up to 6 Å on each side of the interface, and the same atoms of each slab alone, for up to three pairs of endings. The values are those of the pair with the highest work of separation less the cost of its two cuts, which is the potential's less what the bare slabs gain in DFT.", "check_against_measurements": {"summary": "The works were compared with published values for 30 pairs. The 6 pairs of solid elements, whose values rest on estimated surface energies, were 0.27 J/m² off (root mean square), but the 24 of a metal on a carbide, nitride or boride, mostly measured as liquid drops and then raised by 28% (the median by which the solid metals' calculated surface energies exceed their liquids' measured surface tensions), were 1.3 J/m² too high on average, and their differences hardly beat predicting none (1.15 against 1.26 J/m²). The work functions of 41 faces, nearly all of elements, were 0.31 eV off, and 0.11 eV too low on average. Works between other compounds, and the distance, are unchecked. About a fifth of the library was added after this comparison: most of its magnets, ordered alloys and semimetals, every crystal of over 24 atoms, and those with Pr, Nd or a noble gas.", "properties": {"work of separation": {"bar": "missed, with an error in a change of 1.18 J/m², against a bar of 0.45 and 1.44 for predicting no change", "least_change_taken_as_resolved": "1.45 J/m²"}, "contact potential": {"bar": "missed, with an error in a change of 0.41 eV, against a bar of 0.30 and 0.82 for predicting no change", "least_change_taken_as_resolved": "0.45 eV"}}}, "warnings": ["Nothing tests whether the two crystals would react, or whether this interface could be grown. Other faces, endings or oxygen contents can give very different values."], "substrate": {"formula": "La", "space_group": "Fm-3m", "lattice_lengths_A": [5.255, 5.255, 5.255], "face": "(100)", "cells_in_the_ending": 1, "outer_planes_before_relaxing": "La, La at 2.6 Å", "bare_work_function_eV": 2.82}, "film": {"formula": "Ti5Al2C3", "space_group": "R-3m", "lattice_lengths_A": [3.061, 3.061, 48.44], "face": "(0001)", "cells_in_the_ending": 1, "outer_planes_before_relaxing": "Ti, C at 1.1 Å, Ti at 2.4 Å", "note": "The lattice lengths are the unstrained crystal's, and the bare levels the strained film's.", "bare_work_function_eV": 4.77}, "fit": "5 cells of Ti₅Al₂C₃(0001) on 3 of La(100), with [10-10] along [001], in 41.4 Å² and 65 atoms; the film is strained by +3.0% and −0.9% in the plane and −0.5% along its normal", "values": {"work_of_separation_J_per_m2": 2.32, "shortest_distance_across_A": 2.66, "contact_potential_eV": 1.95}, "standard_errors": {}, "definitions": {"work_of_separation_J_per_m2": "The energy to part the interface into two relaxed slabs, with the film still strained.", "shortest_distance_across_A": "The shortest distance between an atom of the substrate and one of the film.", "contact_potential_eV": "The film's work function less the substrate's, on the bare faces that join."}, "search": ["the learned potential PET-MAD, with D3's dispersion, relaxed 30 placings of 3 pairs of endings, and has a work of separation of 2.58 J/m² for this one", "Ti₅Al₂C₃ ends, before relaxing and in one cell of its face, in Ti, C at 1.1 Å, Ti at 2.4 Å"], "other_endings": ["in the same DFT with Ti₅Al₂C₃ ending in Al, Ti at 2.3 Å, which ranks 0.36 J/m² behind: contact potential +1.52 eV and work of separation 1.96 J/m² (its joined cell's furthest atom, of Al, moved 0.44 Å)", "in the same DFT with Ti₅Al₂C₃ ending in Al, Ti at 2.3 Å, which ranks 0.37 J/m² behind: contact potential +1.57 eV and work of separation 1.98 J/m² (its joined cell's furthest atom, of Al, moved 0.55 Å)"], "bonding": "shortest distance across 2.66 Å (Ti–La, the film's atom first); contacts within 1.17 times their covalent radii and 0.7 Å of both atoms' shortest: Ti–La 12.1 per nm² at 2.66–3.52 Å", "structure": {"cell_A": [[3.716, 3.716, 0.0], [-7.431, 3.716, 0.0], [0.0, 0.0, 40.32]], "symbols": "La La La La La La La La La La La La La La La Al Ti C Ti Al Ti C Ti C Ti Al Ti C Ti Al Ti C Ti C Ti Al Ti C Ti Al Ti C Ti C Ti Al Ti C Ti Al Ti C Ti C Ti Al Ti C Ti Al Ti C Ti C Ti", "substrate_atoms": 15, "positions_from_the_learned_potential_A": [[-3.71, 3.7, 6.83], [-1.85, 5.56, 9.17], [-3.72, 3.72, 11.89], [-1.91, 5.53, 14.4], [-3.74, 3.68, 17.29], [-3.71, 7.41, 6.83], [-5.57, 5.56, 9.17], [0.0, 0.0, 11.89], [-5.47, 5.53, 14.53], [3.57, 3.7, 16.98], [0.0, 3.7, 6.83], [-1.85, 1.85, 9.17], [0.0, 3.72, 11.89], [-1.94, 1.94, 14.5], [0.01, 3.6, 16.96], [-2.49, 4.91, 33.49], [-1.99, 3.19, 31.27], [-0.75, 4.43, 30.12], [-2.48, 4.93, 28.99], [-1.98, 3.2, 26.75], [-2.48, 4.93, 24.47], [-0.75, 4.43, 23.42], [-1.98, 3.18, 22.12], [-2.48, 4.93, 20.88], [-0.78, 4.45, 19.8], [2.71, 3.43, 33.49], [-4.22, 5.42, 31.27], [-2.97, 6.66, 30.12], [2.72, 3.44, 28.99], [-4.21, 5.43, 26.75], [2.72, 3.44, 24.47], [-2.98, 6.66, 23.42], [-4.23, 5.44, 22.12], [2.71, 3.44, 20.79], [-2.96, 6.63, 19.8], [-5.46, 4.17, 33.49], [-1.24, 6.16, 31.27], [-3.72, 3.69, 30.12], [-5.45, 4.19, 28.99], [-1.23, 6.18, 26.75], [-5.45, 4.19, 24.47], [-3.72, 3.69, 23.42], [-1.25, 6.17, 22.14], [-5.48, 4.19, 20.86], [-3.73, 3.67, 19.9], [-3.23, 1.94, 33.49], [0.99, 3.94, 31.27], [-1.49, 1.46, 30.12], [-3.22, 1.96, 28.99], [1.0, 3.95, 26.75], [-3.22, 1.96, 24.47], [-1.49, 1.45, 23.41], [0.99, 3.92, 22.09], [-3.22, 1.93, 20.86], [-1.53, 1.48, 19.74], [-0.26, 2.69, 33.49], [0.24, 0.96, 31.27], [1.48, 2.2, 30.12], [-0.25, 2.7, 28.99], [0.25, 0.97, 26.75], [-0.25, 2.7, 24.47], [1.48, 2.2, 23.41], [0.23, 0.97, 22.09], [-0.25, 2.69, 20.79], [1.49, 2.17, 19.73]], "relaxed_positions_A": [[-3.71, 3.7, 6.83], [-1.85, 5.56, 9.17], [-3.72, 3.72, 11.89], [-1.87, 5.56, 14.35], [-3.74, 3.67, 17.26], [-3.71, 7.41, 6.83], [-5.57, 5.56, 9.17], [0.0, 0.0, 11.89], [-5.55, 5.54, 14.56], [3.67, 3.7, 17.0], [0.0, 3.7, 6.83], [-1.85, 1.85, 9.17], [0.0, 3.72, 11.89], [-1.88, 1.91, 14.57], [-0.01, 3.67, 16.96], [-2.45, 4.98, 33.57], [-1.94, 3.25, 31.35], [-0.7, 4.49, 30.2], [-2.43, 4.99, 29.06], [-1.93, 3.27, 26.82], [-2.44, 4.99, 24.54], [-0.7, 4.49, 23.48], [-1.93, 3.25, 22.2], [-2.43, 5.0, 20.92], [-0.71, 4.52, 19.86], [2.76, 3.49, 33.57], [-4.17, 5.48, 31.35], [-2.93, 6.72, 30.2], [2.77, 3.51, 29.06], [-4.16, 5.49, 26.82], [2.77, 3.51, 24.54], [-2.93, 6.73, 23.48], [-4.18, 5.5, 22.2], [2.76, 3.5, 20.86], [-2.91, 6.72, 19.86], [-5.42, 4.23, 33.57], [-1.2, 6.23, 31.35], [-3.67, 3.75, 30.2], [-5.41, 4.25, 29.06], [-1.19, 6.24, 26.82], [-5.41, 4.25, 24.54], [-3.67, 3.75, 23.48], [-1.2, 6.23, 22.21], [-5.42, 4.26, 20.91], [-3.67, 3.76, 19.91], [-3.19, 2.0, 33.57], [1.03, 4.0, 31.35], [-1.44, 1.52, 30.2], [-3.18, 2.02, 29.06], [1.04, 4.01, 26.82], [-3.18, 2.02, 24.54], [-1.45, 1.52, 23.47], [1.03, 3.99, 22.18], [-3.17, 2.01, 20.91], [-1.47, 1.52, 19.8], [-0.22, 2.75, 33.57], [0.29, 1.03, 31.35], [1.53, 2.27, 30.2], [-0.2, 2.76, 29.06], [0.3, 1.04, 26.82], [-0.21, 2.76, 24.54], [1.52, 2.27, 23.47], [0.28, 1.03, 22.18], [-0.21, 2.76, 20.86], [1.52, 2.24, 19.8]], "largest_force_eV_per_A": 0.062}, "run_times": ["structure search with the learned potential PET-MAD and D3 (65 atoms): 209 s on 16 vCPUs (AMD EPYC).", "r²SCAN+rVV10 relaxation of a slab in our DFT code, 6 runs (50 to 65 atoms): 30 to 367 s each on 16 vCPUs (AMD EPYC, Intel Xeon).", "r²SCAN+rVV10 single point of a slab in our DFT code, 7 runs (15 to 65 atoms): 27 to 204 s each on 16 vCPUs (AMD EPYC, Intel Xeon).", "r²SCAN+rVV10 relaxation of a slab in our DFT code (15 atoms): 43 s on 16 vCPUs (AMD EPYC)."]}